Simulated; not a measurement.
{"formula": "CH10Cl3MnNO2", "space_group": "P2_1/c", "property": "electric field gradients and quadrupole couplings", "method": {"name": "r²SCAN+U+rVV10 (U = 1.7 eV on Mn)", "program": "dft", "known_error": "In our tests on 74 crystals, none a known magnet or with a U, 83 quadrupole couplings lay typically 10% from the measured ones, but small ones can be far off, and in four salts with nearly degenerate d orbitals Fe's Mössbauer splittings were mostly 1.6 to 3 times too large."}, "notes": ["The gradients are for atoms at rest. Vzz is the tensor's principal value of largest size. A coupling is the size of eQVzz/h, for the isotope's tabulated quadrupole moment Q (Stone, IAEA, INDC(NDS)-0833, 2021). A site's number counts its element's sites in the structure's order.", "The gradients are those of the magnetic state, whose order, uneven filling of the orbitals or slight distortion can give a site a gradient or an asymmetry that the structure's symmetry forbids. Where it makes a site's atoms differ, the largest is given. An NQR line leaves out the hyperfine field of that order, which would split it.", "Our tests had no ²H, and no ¹⁴N in a molecule. Where water or a CH₃, NH₃ or NH₄ group turns, a measured coupling is an average, and can be far smaller.", "The remaining notes are on the crystal's structure and ground state.", "In our tests on oxides of divalent Mn or Ni, the gap in r²SCAN with a U was mostly too narrow, by up to 1.8 eV.", "r²SCAN+U+rVV10 can choose the wrong magnetic order, or give one to a crystal that really has none."], "caution": "Some of these results are doubtful; see the notes after them.", "values": {"sites": {"N": {"Vzz_1e21_V_per_m2": 1.72, "asymmetry": 0.19, "isotope": "14N", "quadrupole_coupling_size_MHz": 0.85, "highest_NQR_line_MHz": 0.678}, "H1": {"Vzz_1e21_V_per_m2": 2.79, "asymmetry": 0.03, "isotope": "2H", "quadrupole_coupling_size_MHz": 0.193, "highest_NQR_line_MHz": 0.146}, "H2": {"Vzz_1e21_V_per_m2": 2.8, "asymmetry": 0.08, "isotope": "2H", "quadrupole_coupling_size_MHz": 0.194, "highest_NQR_line_MHz": 0.149}, "H3": {"Vzz_1e21_V_per_m2": 2.78, "asymmetry": 0.09, "isotope": "2H", "quadrupole_coupling_size_MHz": 0.192, "highest_NQR_line_MHz": 0.148}, "H4": {"Vzz_1e21_V_per_m2": 2.86, "asymmetry": 0.02, "isotope": "2H", "quadrupole_coupling_size_MHz": 0.198, "highest_NQR_line_MHz": 0.15}, "H5": {"Vzz_1e21_V_per_m2": 2.82, "asymmetry": 0.07, "isotope": "2H", "quadrupole_coupling_size_MHz": 0.195, "highest_NQR_line_MHz": 0.15}, "H6": {"Vzz_1e21_V_per_m2": 2.94, "asymmetry": 0.03, "isotope": "2H", "quadrupole_coupling_size_MHz": 0.203, "highest_NQR_line_MHz": 0.154}, "H7": {"Vzz_1e21_V_per_m2": 3.63, "asymmetry": 0.12, "isotope": "2H", "quadrupole_coupling_size_MHz": 0.251, "highest_NQR_line_MHz": 0.196}, "H8": {"Vzz_1e21_V_per_m2": 3.4, "asymmetry": 0.12, "isotope": "2H", "quadrupole_coupling_size_MHz": 0.235, "highest_NQR_line_MHz": 0.183}, "H9": {"Vzz_1e21_V_per_m2": 3.77, "asymmetry": 0.12, "isotope": "2H", "quadrupole_coupling_size_MHz": 0.261, "highest_NQR_line_MHz": 0.203}, "H10": {"Vzz_1e21_V_per_m2": 3.58, "asymmetry": 0.11, "isotope": "2H", "quadrupole_coupling_size_MHz": 0.247, "highest_NQR_line_MHz": 0.192}, "Mn": {"Vzz_1e21_V_per_m2": 1.24, "asymmetry": 0.53, "isotope": "55Mn", "quadrupole_coupling_size_MHz": 9.86, "highest_NQR_line_MHz": 2.82}, "C": {"Vzz_1e21_V_per_m2": 4.13, "asymmetry": 0.09}, "O1": {"Vzz_1e21_V_per_m2": -14.2, "asymmetry": 0.72, "isotope": "17O", "quadrupole_coupling_size_MHz": 8.76, "highest_NQR_line_MHz": 2.43}, "O2": {"Vzz_1e21_V_per_m2": -12.9, "asymmetry": 0.77, "isotope": "17O", "quadrupole_coupling_size_MHz": 7.98, "highest_NQR_line_MHz": 2.19}, "Cl1": {"Vzz_1e21_V_per_m2": -3.23, "asymmetry": 0.86, "Vzz_axis": "at 79° to the line to its nearest atom, an H", "isotope": "35Cl", "quadrupole_coupling_size_MHz": 6.37, "highest_NQR_line_MHz": 3.56}, "Cl2": {"Vzz_1e21_V_per_m2": -2.52, "asymmetry": 0.92, "Vzz_axis": "at 43° to the line to its nearest atom, an H", "isotope": "35Cl", "quadrupole_coupling_size_MHz": 4.98, "highest_NQR_line_MHz": 2.82}, "Cl3": {"Vzz_1e21_V_per_m2": 6.66, "asymmetry": 0.53, "Vzz_axis": "at 27° to its shortest bond (to Mn)", "isotope": "35Cl", "quadrupole_coupling_size_MHz": 13.2, "highest_NQR_line_MHz": 6.88}}}, "structure": {"cell": {"a": 7.688, "b": 8.988, "c": 11.375, "beta": 90.06}, "sites": [["N", "4e", 0.0673, 0.1692, 0.2907], ["H", "4e", 0.0262, 0.6218, 0.2626], ["H", "4e", 0.0845, 0.1833, 0.9337], ["H", "4e", 0.1021, 0.6597, 0.6575], ["H", "4e", 0.1449, 0.086, 0.324], ["H", "4e", 0.0909, 0.6868, 0.0598], ["H", "4e", 0.1434, 0.235, 0.2377], ["H", "4e", 0.3195, 0.0099, 0.05], ["H", "4e", 0.297, 0.6694, 0.8759], ["H", "4e", 0.3389, 0.1744, 0.0917], ["H", "4e", 0.3222, 0.5229, 0.9485], ["Mn", "4e", 0.4659, -0.0045, 0.7513], ["C", "4e", 0.0159, 0.7402, 0.6161], ["O", "4e", 0.3334, 0.0721, 0.12], ["O", "4e", 0.3178, 0.5619, 0.8682], ["Cl", "4e", 0.238, 0.0861, 0.6103], ["Cl", "4e", 0.2383, 0.602, 0.3893], ["Cl", "4e", 0.4896, 0.2533, 0.3508]], "relaxed_in": "r²SCAN+U+rVV10 (U = 1.7 eV on Mn)", "starting_structure": "a calculated one from the Materials Project"}, "ground_state": {"method": "r²SCAN+U+rVV10", "program": "dft", "energy_above_hull_meV_per_atom": 24, "magnetic_order": "antiferromagnetic"}, "notes_on_the_results": {"notes": ["By Löwdin's projections, Cl1's p orbital along the axis of Vzz holds 1.93 electrons, and the two across it 1.87 each on average; Cl2's p orbital along the axis of Vzz holds 1.90 electrons, and the two across it 1.87 each on average; Cl3's p orbital along the axis of Vzz holds 1.84 electrons, and the two across it 1.94 each on average. These counts move charge from anions to cations, so they compare only between sites with like neighbours, and to about 0.03 electron. In our tests an imbalance of under 0.2 electron followed the gradient poorly.", "Where the asymmetry is near 1, Vzz's sign and axis say little."]}, "run_times": {"this_property": ["r²SCAN+U+rVV10 single point with electric field gradients (72 atoms, 60 k-points, spin-polarised): 3.2 min on 16 vCPUs (AMD EPYC).", "r²SCAN+U+rVV10 single point (72 atoms, 60 k-points, spin-polarised): 3.2 min on 16 vCPUs (AMD EPYC).", "Together these used 1.7 vCPU-hours."]}}